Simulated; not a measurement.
{"formula": "YZr5N6", "space_group": "C2/m", "property": "Bader charges", "method": {"name": "r²SCAN, with Bader's analysis of the density", "program": "our DFT code", "known_error": "In our tests on over 100 crystals, our DFT code's and VASP's mean charges of an element differed by 0.01 e in the median, and by about 0.3 e at most, in perchlorates, where our DFT code's match a calculation with all the electrons."}, "notes": ["A Bader charge is not an oxidation state: in a salt it's usually smaller, and in an alloy it also counts how the atoms share the space.", "Our own script averages the atoms' charges, and gives any maximum of the density on a bond between two like atoms of a non-metal or metalloid to those atoms.", "Electrons between the atoms, as in an electride, count as an atom's unless the density has a maximum there."], "structure": {"cell": {"a": 5.668, "b": 9.817, "c": 5.673, "beta": 109.48}, "sites": [["Y", "2a", 0, 0, 0], ["Zr", "2d", 0, 0.5, 0.5], ["Zr", "4g", 0, 0.3336, 0], ["Zr", "4h", 0, 0.1657, 0.5], ["N", "4i", 0.2557, 0, 0.7469], ["N", "8j", 0.2443, 0.3301, 0.7427]], "relaxed_in": "r²SCAN", "starting_structure": "a calculated one from the Alexandria database"}, "values": {"mean_charges_e": {"Y": 1.81, "Zr": 2.01, "N": -1.97}, "mean_basin_volumes_Å3": {"Y": 12.1, "Zr": 11.7, "N": 13.1}}, "ground_state": {"method": "r²SCAN", "program": "our DFT code", "energy_above_hull_meV_per_atom": 22, "magnetic_order": "none"}, "run_times": {"this_property": ["Our DFT code, r²SCAN single point with Bader charges (12 atoms, 576 k-points): 10 s on 16 vCPUs (AMD EPYC)."]}}